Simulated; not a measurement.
{"formula": "MnHf8Te6", "space_group": "Pmmn", "property": "relaxed structure and formation energy", "method": {"name": "r²SCAN+rVV10", "program": "dft"}, "notes": ["A learned potential took the relaxation's first steps, and DFT finished it. No distortion of lower symmetry was looked for, except any that an order of spins or orbitals brings, so the crystal may be unstable against one.", "The values with spin–orbit coupling rest on a further run, with no atom moved and the spins started along c. All the others leave it out.", "The hull is built from a list of measured and predicted phases of these elements, in the same method. Most of those were relaxed by a learned potential and then loosely by DFT, which in a few left the potential's cell as it was.", "In our tests the cohesive energies of 22 transition metals missed by 0.4 eV per atom on average, and a compound carries its elements' errors in proportion.", "The states at the Fermi level are averaged over about 0.1 eV.", "A label such as Hf1 counts that element's sites, in the structure's order.", "Our list of phases has no other structure of this formula, so none was compared.", "r²SCAN+rVV10 can give a metal moments that are too large, or that the real one lacks, and can choose the wrong order."], "caution": "Some of these results are doubtful; see the notes after them.", "structure": {"origin_choice": 2, "cell": {"a": 3.778, "b": 25.784, "c": 7.628}, "sites": [["Mn", "2a", 0.25, 0.25, 0.1672], ["Hf", "2a", 0.25, 0.25, 0.5464], ["Hf", "2b", 0.25, 0.75, 0.0782], ["Hf", "4e", 0.25, 0.1513, 0.9449], ["Hf", "4e", 0.25, 0.5519, 0.9419], ["Hf", "4e", 0.25, 0.682, 0.7355], ["Te", "4e", 0.25, 0.0477, 0.7784], ["Te", "4e", 0.25, 0.0938, 0.2985], ["Te", "4e", 0.25, 0.6685, 0.3517]], "relaxed_in": "r²SCAN+rVV10", "before_relaxation": {"source": "a calculated one from the Materials Project", "space_group": "Pmmn", "origin_choice": 2, "cell": {"a": 3.749, "b": 26.094, "c": 7.7}, "sites": [["Mn", "2a", 0.25, 0.25, 0.1811], ["Hf", "2a", 0.25, 0.25, 0.538], ["Hf", "2b", 0.25, 0.75, 0.0722], ["Hf", "4e", 0.25, 0.1511, 0.9469], ["Hf", "4e", 0.25, 0.5515, 0.941], ["Hf", "4e", 0.25, 0.6828, 0.7372], ["Te", "4e", 0.25, 0.0479, 0.7786], ["Te", "4e", 0.25, 0.0936, 0.3009], ["Te", "4e", 0.25, 0.6685, 0.3485]]}}, "values": {"formation_energy_eV_per_atom": -0.689, "energy_above_hull_meV_per_atom": 12, "cohesive_energy_eV_per_atom": 5.49, "band_gap_eV": 0.0, "states_at_fermi_level_per_eV_per_atom": 0.45, "unenhanced_sommerfeld_coefficient_mJ_per_K2_per_mol_of_atoms": 1.06, "density_g_per_cm3": 10.05, "volume_Å3_per_atom": 24.77, "magnetic_order": "antiferromagnetic", "kind_of_order_is_decided_in_this_method": false, "net_moment_μB_per_formula_unit": 0.0, "formation_energy_with_spin_orbit_eV_per_atom": -0.686, "band_gap_with_spin_orbit_eV": 0.0, "states_at_fermi_level_with_spin_orbit_per_eV_per_atom": 0.46, "dimensions_of_bonding": 3, "is_polar": false, "nearest_neighbours_Å": {"Mn–Hf": 2.66, "Hf–Te": 2.85}, "neighbours": {"Mn": "9 Hf at 2.66 to 3.06 Å", "Hf1": "1 Mn at 2.89 Å, 4 Te at 2.93 Å and 8 Hf (4 at 3.36, 2 at 3.43 and 2 at 3.78 Å)", "Hf2": "2 Mn at 2.66 Å (91° apart), 2 Te at 2.96 Å and 10 Hf at 3.15 to 3.78 Å", "Hf3": "4 Te (1 at 2.96, 2 at 2.98 and 1 at 3.08 Å), 1 Mn at 3.06 Å and 8 Hf (4 at 3.18, 2 at 3.30 and 2 at 3.78 Å)", "Hf4": "5 Te at 2.85 Å and 7 Hf at 3.30 to 3.78 Å", "Hf5": "2 Mn at 2.68 Å, 3 Te (1 at 2.95 and 2 at 2.97 Å) and 9 Hf at 3.15 to 3.78 Å", "Te1": "4 Hf (3 at 2.85 and 1 at 2.96 Å)", "Te2": "5 Hf (2 at 2.85, 2 at 2.97 and 1 at 3.08 Å)", "Te3": "6 Hf at 2.93 to 2.98 Å"}, "shortest_distances_of_other_pairs_Å": {"Mn–Mn": 3.78}, "lowest_mixture_of_other_formulas": [{"formula": "Hf3Te2", "space_group": "I4/mmm", "share_of_atoms": 0.714, "formation_energy_eV_per_atom": -0.709, "structure_is_from": "the Materials Project"}, {"formula": "Hf5Te8", "space_group": "C2/m", "share_of_atoms": 0.186, "formation_energy_eV_per_atom": -0.935, "structure_is_by_analogy": true}, {"formula": "HfMn2", "space_group": "P6_3/mmc", "share_of_atoms": 0.1, "formation_energy_eV_per_atom": -0.207, "structure_is_from": "the Materials Project"}], "energy_above_that_mixture_meV_per_atom": 12}, "notes_on_the_results": {"notes": ["Through its 2 to 5 Te, each Hf shares edges with 1 to 7 Hf, and corners with 3 to 11 Hf (Hf–Te–Hf 64 to 140°). That count leaves out Mn.", "The formation energy is relative to antiferromagnetic δ-Mn (lower in r²SCAN+rVV10 than its usual form), hcp Hf and trigonal Te.", "The magnetic order is undecided, since the lowest states are too close to rank with confidence."], "on_the_method": {"known_error": "On compounds with a large volume per atom in our tests, it missed measured formation enthalpies by 0.06 eV per atom and volumes by 1.7% on average. Its competing phases and elements may have used any of our builds. Put on one zero, their energies agreed within 0.13 meV per atom in nine of ten, but about one magnetic run in fifty ended in another state."}}, "run_times": {"relaxation_and_ground_state": ["The learned potential PET-OMat, first guess at the structure, which DFT may not use (30 atoms): 9 s on 4 vCPUs (AMD EPYC).", "r²SCAN+rVV10 single point, 18 runs: from 25 s (30 atoms, 64 k-points, light settings) to 10 min (120 atoms, 30 k-points, spin-polarised, light settings) on 16 vCPUs (AMD EPYC), summing to 42 min.", "r²SCAN+rVV10 relaxation (30 atoms, 56 k-points, spin-polarised, 7 steps): 3.0 min on 16 vCPUs (AMD EPYC).", "r²SCAN+rVV10 single point with band energies (60 atoms, 80 k-points, bands at 69 k-points, spin-polarised): 9.7 min on 16 vCPUs (AMD EPYC).", "r²SCAN+rVV10 single point with density of states (60 atoms, 30 k-points, 240-point k-mesh for the density of states, spin-polarised): 4.5 min on 16 vCPUs (AMD EPYC).", "r²SCAN+rVV10+SOC single point with density of states (60 atoms, 30 k-points, 240-point k-mesh for the density of states): 38 min on 16 vCPUs (AMD EPYC).", "Together these used 26 vCPU-hours."]}}